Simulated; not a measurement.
{"formula": "Cs2LiCdSb2", "space_group": "Ibam", "property": "electric field gradients and quadrupole couplings", "method": {"name": "r²SCAN+rVV10", "program": "dft", "known_error": "In our tests on 74 crystals, none a known magnet or with a U, 83 quadrupole couplings lay typically 10% from the measured ones, but small ones can be far off, and in four salts with nearly degenerate d orbitals Fe's Mössbauer splittings were mostly 1.6 to 3 times too large."}, "notes": ["The gradients are for atoms at rest. Vzz is the tensor's principal value of largest size. A coupling is the size of eQVzz/h, for the isotope's tabulated quadrupole moment Q (Stone, IAEA, INDC(NDS)-0833, 2021).", "Spin–orbit coupling is left out, which can move the gradients at and beside Sb. In our tests it moved some heavy elements' by next to nothing, and Bi's in Bi₂Se₃ by over half.", "The gradients are those of the magnetic state, whose order, uneven filling of the orbitals or slight distortion can give a site a gradient or an asymmetry that the structure's symmetry forbids. Where it makes a site's atoms differ, the largest is given. An NQR line leaves out the hyperfine field of that order, which would split it."], "caution": "Some of these results are doubtful; see the notes after them.", "values": {"sites": {"Cs": {"Vzz_1e21_V_per_m2": -0.99, "asymmetry": 0.28, "isotope": "133Cs", "quadrupole_coupling_size_MHz": 0.082, "highest_NQR_line_MHz": 0.017}, "Li": {"Vzz_1e21_V_per_m2": 0.07, "asymmetry": 0.81, "isotope": "7Li", "quadrupole_coupling_size_MHz": 0.066, "highest_NQR_line_MHz": 0.036}, "Cd": {"Vzz_1e21_V_per_m2": -2.28, "asymmetry": 0.17}, "Sb": {"Vzz_1e21_V_per_m2": -8.03, "asymmetry": 0.51, "Vzz_axis": "at 84° to its shortest bond (to Cd)", "isotope": "121Sb", "quadrupole_coupling_size_MHz": 105, "highest_NQR_line_MHz": 30.2}}}, "structure": {"cell": {"a": 7.045, "b": 17.127, "c": 7.107}, "sites": [["Cs", "8j", 0.2466, 0.1732, 0], ["Li", "4a", 0, 0, 0.25], ["Cd", "4b", 0.5, 0, 0.25], ["Sb", "8j", 0.2473, 0.4121, 0]], "relaxed_in": "r²SCAN+rVV10", "starting_structure": "a calculated one from the Alexandria database"}, "ground_state": {"method": "r²SCAN+rVV10", "program": "dft", "energy_above_hull_meV_per_atom": 55, "magnetic_order": "ferromagnetic", "kind_of_order_is_decided_in_this_method": false}, "notes_on_the_results": {"notes": ["By Löwdin's projections, Sb's p orbital along the axis of Vzz holds 1.40 electrons, and the two across it 1.35 each on average. These counts move charge from anions to cations, so they compare only between sites with like neighbours, and to about 0.03 electron. In our tests an imbalance of under 0.2 electron followed the gradient poorly.", "At Cs, Li and Cd, a coarser mesh of k-points may change the gradient by up to a quarter, or by 0.04 × 10²¹ V/m² where it is small.", "Where the asymmetry is near 1, Vzz's sign and axis say little.", "The remaining notes are on the crystal's structure and ground state.", "The magnetic order is undecided, since the lowest states are too close to rank with confidence. DFT often gives a metal weak moments that the real one lacks, so this one's may not be real."]}, "run_times": {"this_property": ["r²SCAN+rVV10 single point with electric field gradients, 2 runs (12 atoms, spin-polarised): 75 s (200 k-points) and 2.0 min (480 k-points) on 16 vCPUs (Intel Xeon).", "r²SCAN+rVV10 single point (12 atoms, 200 k-points, spin-polarised): 86 s on 16 vCPUs (Intel Xeon).", "Together these used 74 vCPU-minutes."]}}